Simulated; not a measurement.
{"formula": "Ba2Ag3Al4Ge", "space_group": "P-4m2", "property": "Bader charges", "method": {"name": "r²SCAN, with Bader's analysis of the density", "program": "our DFT code", "known_error": "In our tests on over 100 crystals, our DFT code's and VASP's mean charges of an element differed by 0.01 e in the median, and by about 0.3 e at most, in perchlorates, where our DFT code's match a calculation with all the electrons."}, "notes": ["Sites are numbered by element in the order of the structure's list, and are given only where an element's atoms differ by 0.05 e or more.", "A Bader charge is not an oxidation state: in a salt it's usually smaller, and in an alloy it also counts how the atoms share the space.", "Our own script averages the atoms' charges, and gives any maximum of the density on a bond between two like atoms of a non-metal or metalloid to those atoms.", "Electrons between the atoms, as in an electride, count as an atom's unless the density has a maximum there."], "structure": {"cell": {"a": 4.584, "c": 11.137}, "sites": [["Ba", "2g", 0, 0.5, 0.2469], ["Ag", "1a", 0, 0, 0], ["Ag", "2g", 0, 0.5, 0.6276], ["Al", "1c", 0.5, 0.5, 0.5], ["Al", "1d", 0, 0, 0.5], ["Al", "2g", 0, 0.5, 0.8734], ["Ge", "1b", 0.5, 0.5, 0]], "relaxed_in": "r²SCAN", "starting_structure": "a calculated one from the Alexandria database"}, "values": {"mean_charges_e": {"Ba": 1.22, "Ag": -1.39, "Al": 0.78, "Ge": -1.36}, "charges_of_unlike_sites_e": {"Ag1": -1.05, "Ag2": -1.57, "Al1": 0.75, "Al2": 0.75, "Al3": 0.8}, "mean_basin_volumes_Å3": {"Ba": 26.4, "Ag": 29.1, "Al": 16.2, "Ge": 29.0}}, "ground_state": {"method": "r²SCAN", "program": "our DFT code", "energy_above_hull_meV_per_atom": 111, "magnetic_order": "none"}, "run_times": {"this_property": ["Our DFT code, r²SCAN single point with Bader charges (10 atoms, 384 k-points): 41 s on 4 vCPUs (Intel Xeon)."]}}